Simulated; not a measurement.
{"formula": "KBBr4", "space_group": "Pmn2_1", "property": "orbital make-up of the electronic states", "method": {"name": "r²SCAN+rVV10, with Löwdin's projections of the states", "program": "our DFT code", "known_error": "In our tests on 61 crystals, our DFT code and VASP agreed within 0.05 eV on a centre and 1 point on a share nine times in ten, but another choice of orbitals often changes a share by 10 to 60% of itself, and typically moves a centre by 0.1 eV, or by 0.3 for an early metal's d and 0.7 for a metal's p."}, "notes": ["Our DFT code projects the states on free atoms' orbitals, made orthogonal by Löwdin's method, and our own script averages over energy, so counts and shares are approximate.", "A shell's centre is the mean energy of the middle 80% of its filled states, over all its element's atoms, and its marks are the means around their 10% and 90% points. Its count includes its share of the bonds, so a formally empty shell has one too.", "Energies are from the valence-band top, and states are counted down to −17 eV. A shell may have gaps between its marks, so its centre is a mean and needn't be a level. Weight in a distant band can pull a mark far out, and the centre too.", "The shares of the highest filled and the lowest empty state are means over any states that are degenerate with them. Those within 0.3 eV can differ, since a flatter band nearby can outweigh that state.", "These states are calculated without spin–orbit coupling, which would split Br 4p.", "The remaining notes are on the crystal's structure and ground state.", "The gap of a halide in r²SCAN+rVV10 is typically 25 to 35% too narrow, by our tests."], "caution": "Some of these results are doubtful; see the notes after them.", "values": {"filled_shells": {"K 3p": {"electrons_per_atom": 6.0, "centre_eV": -12.2, "lower_mark_eV": -12.2, "upper_mark_eV": -12.2}, "B 2p": {"electrons_per_atom": 2.2, "centre_eV": null, "lower_mark_eV": null, "upper_mark_eV": -3.3}, "Br 4p": {"electrons_per_atom": 5.3, "centre_eV": -1.61, "lower_mark_eV": -4.4, "upper_mark_eV": -0.3}}, "shares_within_0.3_eV_of_the_valence_band_top_percent": {"Br 4p": 99, "the rest": 1}, "shares_within_0.3_eV_of_the_conduction_band_bottom_percent": {"Br 4p": 34, "B 2p": 2, "the rest": 64}, "shares_of_the_highest_filled_state_percent": {"Br 4p": 99}, "shares_of_the_lowest_empty_state_percent": {"Br 4p": 29, "B 2p": 9, "the rest": 62}}, "structure": {"cell": {"a": 9.371, "b": 5.944, "c": 6.551}, "sites": [["K", "2a", 0, 0.2112, 0], ["B", "2a", 0, 0.8376, 0.5349], ["Br", "2a", 0, 0.1777, 0.5147], ["Br", "2a", 0, 0.7176, 0.2454], ["Br", "4b", 0.1736, 0.7346, 0.6939]], "relaxed_in": "r²SCAN+rVV10", "starting_structure": "a calculated one from the Open Quantum Materials Database"}, "ground_state": {"method": "r²SCAN+rVV10", "program": "our DFT code", "energy_above_hull_meV_per_atom": 15, "magnetic_order": "none"}, "notes_on_the_results": {"notes": ["Part of B 2p lies far down, among the s bands, which pull its lower mark down to −14.1 eV, and can pull its centre too, which comes out at −6.31 eV, so neither is given as a value.", "The highest energy at which K 3p holds most of the states is −12.11 eV, and the next band begins 5.50 eV above that.", "The rest of the states lies in shells that aren't named, such as most elements' outer s, or in no orbital, as between the atoms. At the conduction-band bottom it is so large that the named shells are a poor description. Most metals' empty p shells aren't projected on, so their neighbours' counts and shares take in part of that weight.", "The remaining notes are on the crystal's structure and ground state.", "The crystal's relaxation moved far from the starting structure.", "The crystal lies 15 meV per atom above another structure of this formula, one built by analogy with a form of KGaBr₄, in space group R3c."]}, "run_times": {"this_property": ["Our DFT code, r²SCAN+rVV10 single point with density of states (12 atoms, 60 k-points, 540-point k-mesh for the density of states): 64 s on 16 vCPUs (Intel Xeon)."]}}